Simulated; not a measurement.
{"pair": "Ni–Cd", "atomic_numbers": [28, 48], "series": ["Short-range repulsion between Ni and another atom", "Short-range repulsion between Cd and another atom"], "about": "The energy of two neutral atoms as they're pushed together, over that of the separate atoms in the same method. It sets how an ion scatters and slows in plasma etching, sputtering and implantation. Each value is that of the lowest electronic state found with the nuclei at rest. A real collision can be too fast to stay in that state, and can eject electrons, and in a solid the neighbours change the last few eV.", "method": "All-electron calculations in PySCF, spin-unrestricted, with scalar relativity (spin-free X2C), Gaussian nuclei, density fitting and no spin–orbit coupling. The basis is Dyall's uncontracted all-electron triple-zeta one, to which we added even-tempered diffuse functions, and d and f functions in its gaps. It has no counterpoise correction. Of the functionals, r²SCAN is the main one, and only ωB97M-V has a term for dispersion.", "search": "At each distance r²SCAN searched the spins and the numbers of filled σ, π, δ and φ orbitals, in the like double-zeta basis, with real orbitals and the symmetry C2v. It moved one electron at a time, tried the neighbouring distances' configurations and orbitals, and tried opposite spins on the two atoms. The other methods ranked up to twelve of its configurations within 2 eV of its lowest, in that basis. Its own lowest few and each of theirs were then run in the triple-zeta basis, where each method gives its lowest. They all start from r²SCAN's orbitals, so they can miss a state that it puts higher or lacks, as where Hartree–Fock would part the two spins further, or slide into another of the same symmetry. No solution's stability was tested, so one may be a saddle point, and too high. For each free atom, up to eight within 2 eV were run in every method. A d-block atom was also run from every high-spin filling of its s and d orbitals, and of their hybrids. Under about 100 eV, Hartree–Fock then made a like search of its own for the pair, and gives the lower of its two results. MP2 and CCSD(T) weren't run on that search's states.", "correlated_methods": "CCSD(T) is unrestricted MP2 in the triple-zeta basis, plus the difference between CCSD(T) and MP2 in the double-zeta one, without its highest empty orbitals. For the pair it's the lowest over the configurations that are lowest in r²SCAN, ωB97M-V or MP2. A run with an amplitude over 0.6 has broken down, and isn't counted, for the pair or for an atom. CCSD(T) also needs the same Hartree–Fock determinant in both bases. So under 100 eV it isn't given where a jump in the difference between their MP2 correlation energies suggests otherwise, as at about 0.2% of points. MP2 and CCSD(T) correlate the outer 22 of the 76 electrons, and are given only at distances where a gap still lies between those and the rest. In MP2 tests of four heavy pairs that freeze shallow shells, that raised the repulsion by up to 4% at 20 to 110 eV, and by up to 16% at a few eV.", "formulas": "ZBL, Kr–C and Molière aren't calculations of this pair. They're the general screened Coulomb formulas that simulators of sputtering and implantation use, with the last two on Firsov's screening length, as in SDTrimSP's manual (Mutzke et al., report IPP 2019-02).", "numerical_checks": "A sample of 89 pairs was searched again, about twice as widely. Atoms with open d shells are the hardest to search, and there is one such atom in 39 of those pairs, and two in 14. Of the sample's 1845 distances, the second search was over 0.05 eV lower at 5 (at worst by 0.08 eV, for Mg–La at 2.2 Å, or 4% of its energy of 2.11 eV), and the first at 4 (at worst by 0.12 eV, for Br–Zr at 2 Å, or 7.1% of its energy of -1.67 eV). At 24 test geometries of 12 pairs, a much finer grid, exact integrals on the same density, and dropping fewer nearly dependent functions each moved r²SCAN's repulsion by at most 0.004 eV, and at most 0.7%.", "lab_check": "This sort of pair hasn't been checked against measurements, which we have only for pairs of noble gases. Pairs of noble gases missed our check against 26 curves of 14 pairs, which were fitted to the scattering of fast beams between 1954 and 1974, and mostly come from one review (Leonas, Sov. Phys. Usp. 15, 266 (1973)). At the middles of those curves, from 0.4 to 78 eV, r²SCAN's closest approach is off by a mean 5.4% (the mark was 5%, the signed mean is +3.7% and the worst 13%), CCSD(T)'s by 5.4% and the ZBL formula's by 9.7%. In its changes between pairs, of a mean 0.61 Å, r²SCAN is off by 21% (the mark was a third), with the right sign in 219 of the 222 over 0.1 Å.", "doubts": ["Some of these results are doubtful; see the notes after them."], "free_atoms_in_r²SCAN": {"Ni": {"spin": 2, "highest_filled_level_eV": -5.01}, "Cd": {"spin": 0, "highest_filled_level_eV": -5.84}}, "energies_eV": [{"distance_Å": 0.3, "r²SCAN": 8462.6, "LDA": 8443.0, "PBE0": 8458.2, "ωB97M-V": 8462.9, "Hartree–Fock": 8470.2, "ZBL": 8604.6, "Kr–C": 8336.2, "Molière": 8750.6}, {"distance_Å": 0.35, "r²SCAN": 5692.3, "LDA": 5675.7, "PBE0": 5688.4, "ωB97M-V": 5692.5, "Hartree–Fock": 5698.3, "ZBL": 5790.5, "Kr–C": 5617.4, "Molière": 6155.0}, {"distance_Å": 0.4, "r²SCAN": 3956.7, "LDA": 3942.6, "PBE0": 3953.7, "ωB97M-V": 3957.4, "Hartree–Fock": 3962.0, "ZBL": 4031.5, "Kr–C": 3906.6, "Molière": 4467.2}, {"distance_Å": 0.45, "r²SCAN": 2851.3, "LDA": 2839.6, "PBE0": 2849.5, "ωB97M-V": 2852.8, "Hartree–Fock": 2857.9, "ZBL": 2884.5, "Kr–C": 2786.7, "Molière": 3315.8}, {"distance_Å": 0.5, "r²SCAN": 2067.2, "LDA": 2057.4, "PBE0": 2065.5, "ωB97M-V": 2068.0, "Hartree–Fock": 2073.2, "ZBL": 2110.2, "Kr–C": 2030.1, "Molière": 2502.2}, {"distance_Å": 0.6, "r²SCAN": 1082.2, "LDA": 1075.7, "PBE0": 1081.2, "ωB97M-V": 1083.1, "Hartree–Fock": 1085.9, "ZBL": 1189.8, "Kr–C": 1133.6, "Molière": 1475.5}, {"distance_Å": 0.7, "r²SCAN": 608.4, "LDA": 603.6, "PBE0": 608.0, "ωB97M-V": 609.4, "Hartree–Fock": 612.2, "ZBL": 707.0, "Kr–C": 667.0, "Molière": 898.5}, {"distance_Å": 0.8, "r²SCAN": 366.7, "LDA": 362.9, "PBE0": 366.7, "ωB97M-V": 367.7, "Hartree–Fock": 371.5, "MP2": 367.8, "CCSD(T)": 368.3, "ZBL": 436.7, "Kr–C": 408.1, "Molière": 559.3}, {"distance_Å": 0.9, "r²SCAN": 230.5, "LDA": 227.4, "PBE0": 230.8, "ωB97M-V": 231.8, "Hartree–Fock": 236.0, "MP2": 231.6, "CCSD(T)": 232.5, "ZBL": 278.1, "Kr–C": 257.0, "Molière": 353.8}, {"distance_Å": 1.0, "r²SCAN": 147.3, "LDA": 144.6, "PBE0": 147.7, "ωB97M-V": 148.5, "Hartree–Fock": 152.7, "MP2": 148.2, "CCSD(T)": 149.1, "ZBL": 181.5, "Kr–C": 165.5, "Molière": 226.7}, {"distance_Å": 1.1, "r²SCAN": 94.5, "LDA": 92.18, "PBE0": 95.12, "ωB97M-V": 95.77, "Hartree–Fock": 99.96, "MP2": 95.32, "CCSD(T)": 96.14, "ZBL": 121.1, "Kr–C": 108.3, "Molière": 146.7}, {"distance_Å": 1.2, "r²SCAN": 60.39, "LDA": 58.05, "PBE0": 61.24, "ωB97M-V": 61.75, "Hartree–Fock": 66.36, "MP2": 61.33, "CCSD(T)": 61.74, "ZBL": 82.32, "Kr–C": 71.8, "Molière": 95.76}, {"distance_Å": 1.3, "r²SCAN": 38.36, "LDA": 36.2, "PBE0": 39.25, "ωB97M-V": 39.71, "Hartree–Fock": 43.99, "MP2": 39.1, "CCSD(T)": 39.52, "ZBL": 56.94, "Kr–C": 48.08, "Molière": 62.94}, {"distance_Å": 1.4, "r²SCAN": 24.28, "LDA": 22.27, "PBE0": 25.06, "ωB97M-V": 25.51, "Hartree–Fock": 29.34, "MP2": 25.08, "CCSD(T)": 25.35, "ZBL": 40.02, "Kr–C": 32.45, "Molière": 41.61}, {"distance_Å": 1.5, "r²SCAN": 15.28, "LDA": 13.4, "PBE0": 16.02, "ωB97M-V": 16.41, "Hartree–Fock": 19.93, "MP2": 16.05, "CCSD(T)": 16.26, "ZBL": 28.53, "Kr–C": 22.05, "Molière": 27.65}, {"distance_Å": 1.6, "r²SCAN": 9.523, "LDA": 7.755, "PBE0": 10.22, "ωB97M-V": 10.55, "Hartree–Fock": 13.82, "MP2": 8.125, "CCSD(T)": 10.23, "ZBL": 20.61, "Kr–C": 15.06, "Molière": 18.45}, {"distance_Å": 1.8, "r²SCAN": 3.506, "LDA": 1.939, "PBE0": 3.91, "ωB97M-V": 4.202, "Hartree–Fock": 6.988, "MP2": 3.72, "CCSD(T)": 4.159, "ZBL": 11.15, "Kr–C": 7.117, "Molière": 8.315}, {"distance_Å": 2.0, "r²SCAN": 0.732, "LDA": 0.121, "PBE0": 1.005, "ωB97M-V": 1.241, "Hartree–Fock": 3.897, "MP2": 0.893, "CCSD(T)": 1.277, "ZBL": 6.268, "Kr–C": 3.41, "Molière": 3.794}, {"distance_Å": 2.2, "r²SCAN": -0.342, "LDA": -0.856, "PBE0": -0.151, "ωB97M-V": 0.046, "Hartree–Fock": 2.223, "MP2": -1.054, "CCSD(T)": 0.145, "ZBL": 3.637, "Kr–C": 1.651, "Molière": 1.748}, {"distance_Å": 2.4, "r²SCAN": -0.655, "LDA": -1.126, "PBE0": -0.539, "ωB97M-V": -0.364, "Hartree–Fock": 1.281, "MP2": -0.492, "CCSD(T)": -0.22, "ZBL": 2.162, "Kr–C": 0.806, "Molière": 0.812}], "closest_approach": {"about": "The turning point of a head-on collision with that energy in the centre-of-mass frame, by interpolating each method's energies.", "values": [{"energy_eV": 1, "distance_Å": {"r²SCAN": 1.97, "LDA": 1.883, "PBE0": 2.001, "ωB97M-V": 2.028, "MP2": 1.991, "CCSD(T)": 2.034, "ZBL": 2.71, "Kr–C": 2.34, "Molière": 2.346}, "formulas'_errors_in_%_of_r²SCAN's_distance": {"ZBL": 37.6, "Kr–C": 18.8, "Molière": 19.1}, "of_the_methods_but_Hartree–Fock": {"spread_in_%_of_r²SCAN's_distance": 7.7, "against_ZBL": "all stop the atoms closer together"}}, {"energy_eV": 3, "distance_Å": {"r²SCAN": 1.826, "LDA": 1.742, "PBE0": 1.847, "ωB97M-V": 1.863, "Hartree–Fock": 2.092, "MP2": 1.844, "CCSD(T)": 1.862, "ZBL": 2.273, "Kr–C": 2.035, "Molière": 2.06}, "formulas'_errors_in_%_of_r²SCAN's_distance": {"ZBL": 24.5, "Kr–C": 11.4, "Molière": 12.8}, "of_the_methods_but_Hartree–Fock": {"spread_in_%_of_r²SCAN's_distance": 6.6, "against_ZBL": "all stop the atoms closer together"}}, {"energy_eV": 10, "distance_Å": {"r²SCAN": 1.59, "LDA": 1.555, "PBE0": 1.605, "ωB97M-V": 1.612, "Hartree–Fock": 1.692, "MP2": 1.567, "CCSD(T)": 1.605, "ZBL": 1.837, "Kr–C": 1.709, "Molière": 1.753}, "formulas'_errors_in_%_of_r²SCAN's_distance": {"ZBL": 15.5, "Kr–C": 7.5, "Molière": 10.3}, "of_the_methods_but_Hartree–Fock": {"spread_in_%_of_r²SCAN's_distance": 3.6, "against_ZBL": "all stop the atoms closer together"}}, {"energy_eV": 30, "distance_Å": {"r²SCAN": 1.354, "LDA": 1.339, "PBE0": 1.36, "ωB97M-V": 1.363, "Hartree–Fock": 1.394, "MP2": 1.36, "CCSD(T)": 1.362, "ZBL": 1.485, "Kr–C": 1.42, "Molière": 1.48}, "formulas'_errors_in_%_of_r²SCAN's_distance": {"ZBL": 9.7, "Kr–C": 4.9, "Molière": 9.3}, "of_the_methods_but_Hartree–Fock": {"spread_in_%_of_r²SCAN's_distance": 1.8, "against_ZBL": "all stop the atoms closer together"}}, {"energy_eV": 100, "distance_Å": {"r²SCAN": 1.087, "LDA": 1.082, "PBE0": 1.089, "ωB97M-V": 1.09, "Hartree–Fock": 1.1, "MP2": 1.089, "CCSD(T)": 1.091, "ZBL": 1.149, "Kr–C": 1.119, "Molière": 1.19}, "formulas'_errors_in_%_of_r²SCAN's_distance": {"ZBL": 5.7, "Kr–C": 2.9, "Molière": 9.4}, "of_the_methods_but_Hartree–Fock": {"spread_in_%_of_r²SCAN's_distance": 0.8, "against_ZBL": "all stop the atoms closer together"}}, {"energy_eV": 300, "distance_Å": {"r²SCAN": 0.842, "LDA": 0.84, "PBE0": 0.843, "ωB97M-V": 0.843, "Hartree–Fock": 0.846, "MP2": 0.844, "CCSD(T)": 0.844, "ZBL": 0.883, "Kr–C": 0.866, "Molière": 0.937}, "formulas'_errors_in_%_of_r²SCAN's_distance": {"ZBL": 4.8, "Kr–C": 2.8, "Molière": 11.2}, "of_the_methods_but_Hartree–Fock": {"spread_in_%_of_r²SCAN's_distance": 0.5, "against_ZBL": "all stop the atoms closer together"}}, {"energy_eV": 1000, "distance_Å": {"r²SCAN": 0.613, "LDA": 0.612, "PBE0": 0.613, "ωB97M-V": 0.613, "Hartree–Fock": 0.614, "ZBL": 0.632, "Kr–C": 0.623, "Molière": 0.678}, "formulas'_errors_in_%_of_r²SCAN's_distance": {"ZBL": 3.2, "Kr–C": 1.6, "Molière": 10.6}, "of_the_methods_but_Hartree–Fock": {"spread_in_%_of_r²SCAN's_distance": 0.2, "against_ZBL": "all stop the atoms closer together"}}, {"energy_eV": 3000, "distance_Å": {"r²SCAN": 0.4421, "LDA": 0.4415, "PBE0": 0.442, "ωB97M-V": 0.4422, "Hartree–Fock": 0.4425, "ZBL": 0.4439, "Kr–C": 0.4388, "Molière": 0.4675}, "formulas'_errors_in_%_of_r²SCAN's_distance": {"ZBL": 0.4, "Kr–C": -0.8, "Molière": 5.7}, "of_the_methods_but_Hartree–Fock": {"spread_in_%_of_r²SCAN's_distance": 0.2, "against_ZBL": "all stop the atoms closer together"}}]}, "momentum_transfer_cross_section": {"about": "The classical scattering integral of 1 − cos θ over the impact area, at that energy in the centre-of-mass frame, by our own quadrature. A calculated curve counts only where it's positive, so the pair's attraction is left out. The nuclear stopping is the energy that the moving atom loses to one at rest, integrated over the impact area, and so is that area times half its loss in a head-on collision. It's for the elements' mean masses, and leaves out electronic stopping.", "values": [{"energy_eV": 100, "area_Å²": {"r²SCAN": 4.28, "LDA": 4.23, "PBE0": 4.3, "ωB97M-V": 4.31, "MP2": 4.31, "CCSD(T)": 4.31, "ZBL": 4.84, "Kr–C": 4.56, "Molière": 5.08}, "formulas'_errors_in_%_of_r²SCAN's_area": {"ZBL": 13.1, "Kr–C": 6.6, "Molière": 18.7}, "nuclear_stopping": {"Ni on Cd": {"energy_in_the_laboratory_eV": 152, "eV_Å²": {"r²SCAN": 294.0, "ZBL": 332.0}}, "Cd on Ni": {"energy_in_the_laboratory_eV": 292, "eV_Å²": {"r²SCAN": 562.0, "ZBL": 636.0}}}}, {"energy_eV": 300, "area_Å²": {"r²SCAN": 2.68, "LDA": 2.66, "PBE0": 2.68, "ωB97M-V": 2.69, "MP2": 2.69, "CCSD(T)": 2.69, "ZBL": 2.93, "Kr–C": 2.81, "Molière": 3.25}, "formulas'_errors_in_%_of_r²SCAN's_area": {"ZBL": 9.3, "Kr–C": 5.1, "Molière": 21.4}, "nuclear_stopping": {"Ni on Cd": {"energy_in_the_laboratory_eV": 457, "eV_Å²": {"r²SCAN": 551.0, "ZBL": 603.0}}, "Cd on Ni": {"energy_in_the_laboratory_eV": 875, "eV_Å²": {"r²SCAN": 1060.0, "ZBL": 1150.0}}}}, {"energy_eV": 1000, "area_Å²": {"r²SCAN": 1.45, "LDA": 1.44, "PBE0": 1.44, "ωB97M-V": 1.45, "ZBL": 1.56, "Kr–C": 1.51, "Molière": 1.8}, "formulas'_errors_in_%_of_r²SCAN's_area": {"ZBL": 8.1, "Kr–C": 4.7, "Molière": 24.2}, "nuclear_stopping": {"Ni on Cd": {"energy_in_the_laboratory_eV": 1522, "eV_Å²": {"r²SCAN": 992.0, "ZBL": 1070.0}}, "Cd on Ni": {"energy_in_the_laboratory_eV": 2915, "eV_Å²": {"r²SCAN": 1900.0, "ZBL": 2050.0}}}}, {"energy_eV": 3000, "area_Å²": {"r²SCAN": 0.784, "LDA": 0.782, "PBE0": 0.784, "ωB97M-V": 0.784, "ZBL": 0.804, "Kr–C": 0.784, "Molière": 0.915}, "formulas'_errors_in_%_of_r²SCAN's_area": {"ZBL": 2.6, "Kr–C": 0.0, "Molière": 16.6}, "nuclear_stopping": {"Ni on Cd": {"energy_in_the_laboratory_eV": 4566, "eV_Å²": {"r²SCAN": 1610.0, "ZBL": 1660.0}}, "Cd on Ni": {"energy_in_the_laboratory_eV": 8746, "eV_Å²": {"r²SCAN": 3090.0, "ZBL": 3170.0}}}}]}, "electronic_states": {"about": "In r²SCAN. The screening is the energy as a share of the bare nuclei's repulsion. The spin is the excess of electrons with one spin over those with the other, or 2S. Where S² is well over S(S + 1), the determinant mixes several spin states, and its spin needn't be the true ground state's. Other methods' spins are given where their lowest configuration's differs. A dipole is positive if the second atom's end is. The next configuration's energy is over the lowest's, and is given only where one that was run lies within 1 eV. It has to differ in its numbers of σ, π, δ or φ electrons, or of doubly filled orbitals.", "values": [{"distance_Å": 0.3, "screening": 0.131, "electrons": "30 σ, 32 π, 12 δ, 2 φ", "spin": 0, "S²": 1.0, "highest_filled_level_eV": -5.68, "dipole_D": 1.1, "spin_in_other_methods": {"LDA": 2, "PBE0": 2, "ωB97M-V": 2, "Hartree–Fock": 2}, "next_configuration_eV": 0.98, "starts_tried": 13}, {"distance_Å": 0.35, "screening": 0.103, "electrons": "30 σ, 34 π, 12 δ", "spin": 2, "S²": 2.02, "highest_filled_level_eV": -4.8, "dipole_D": 0.35, "starts_tried": 16}, {"distance_Å": 0.4, "screening": 0.0818, "electrons": "30 σ, 34 π, 12 δ", "spin": 2, "S²": 2.03, "highest_filled_level_eV": -6.01, "dipole_D": 1.64, "starts_tried": 14}, {"distance_Å": 0.45, "screening": 0.0663, "electrons": "30 σ, 34 π, 12 δ", "spin": 2, "S²": 2.25, "highest_filled_level_eV": -6.12, "dipole_D": 1.96, "starts_tried": 15}, {"distance_Å": 0.5, "screening": 0.0534, "electrons": "32 σ, 32 π, 12 δ", "spin": 0, "S²": 0.0, "highest_filled_level_eV": -5.25, "dipole_D": 0.56, "next_configuration_eV": 0.56, "starts_tried": 9}, {"distance_Å": 0.6, "screening": 0.0336, "electrons": "32 σ, 32 π, 12 δ", "spin": 0, "S²": 0.0, "highest_filled_level_eV": -5.03, "dipole_D": 1.2, "starts_tried": 9}, {"distance_Å": 0.7, "screening": 0.022, "electrons": "32 σ, 32 π, 12 δ", "spin": 0, "S²": 0.0, "highest_filled_level_eV": -5.02, "dipole_D": 1.66, "starts_tried": 8}, {"distance_Å": 0.8, "screening": 0.0152, "electrons": "32 σ, 32 π, 12 δ", "spin": 0, "S²": 0.0, "highest_filled_level_eV": -4.88, "dipole_D": 2.21, "spin_in_other_methods": {"Hartree–Fock": 2}, "next_configuration_eV": 0.23, "starts_tried": 11}, {"distance_Å": 0.9, "screening": 0.0107, "electrons": "31 σ, 33 π, 12 δ", "spin": 2, "S²": 2.01, "highest_filled_level_eV": -4.87, "dipole_D": 0.82, "next_configuration_eV": 0.47, "starts_tried": 16}, {"distance_Å": 1.0, "screening": 0.00761, "electrons": "31 σ, 33 π, 12 δ", "spin": 2, "S²": 2.01, "highest_filled_level_eV": -4.94, "dipole_D": 0.63, "next_configuration_eV": 0.09, "starts_tried": 18}, {"distance_Å": 1.1, "screening": 0.00537, "electrons": "31 σ, 33 π, 12 δ", "spin": 2, "S²": 2.01, "highest_filled_level_eV": -4.55, "dipole_D": -0.01, "spin_in_other_methods": {"LDA": 0}, "next_configuration_eV": 0.27, "starts_tried": 17}, {"distance_Å": 1.2, "screening": 0.00374, "electrons": "32 σ, 32 π, 12 δ", "spin": 0, "S²": 0.0, "highest_filled_level_eV": -4.13, "dipole_D": -0.31, "spin_in_other_methods": {"Hartree–Fock": 2}, "next_configuration_eV": 0.35, "starts_tried": 15}, {"distance_Å": 1.3, "screening": 0.00258, "electrons": "32 σ, 32 π, 12 δ", "spin": 0, "S²": 0.0, "highest_filled_level_eV": -4.0, "dipole_D": -0.92, "next_configuration_eV": 0.77, "starts_tried": 14}, {"distance_Å": 1.4, "screening": 0.00176, "electrons": "32 σ, 32 π, 12 δ", "spin": 0, "S²": 0.14, "highest_filled_level_eV": -3.85, "dipole_D": -0.91, "next_configuration_eV": 0.59, "starts_tried": 15}, {"distance_Å": 1.5, "screening": 0.00118, "electrons": "32 σ, 32 π, 12 δ", "spin": 0, "S²": 0.18, "highest_filled_level_eV": -3.78, "dipole_D": -0.69, "spin_in_other_methods": {"Hartree–Fock": 2}, "next_configuration_eV": 0.49, "starts_tried": 14}, {"distance_Å": 1.6, "screening": 0.000787, "electrons": "32 σ, 32 π, 12 δ", "spin": 0, "S²": 0.2, "highest_filled_level_eV": -3.71, "dipole_D": -0.42, "spin_in_other_methods": {"Hartree–Fock": 2}, "next_configuration_eV": 0.39, "starts_tried": 16}, {"distance_Å": 1.8, "screening": 0.000326, "electrons": "32 σ, 32 π, 12 δ", "spin": 0, "S²": 0.42, "highest_filled_level_eV": -3.48, "dipole_D": 0.25, "spin_in_other_methods": {"PBE0": 2, "ωB97M-V": 2, "Hartree–Fock": 2, "MP2": 2, "CCSD(T)": 2}, "next_configuration_eV": 0.05, "starts_tried": 17}, {"distance_Å": 2.0, "screening": 7.56e-05, "electrons": "33 σ, 32 π, 11 δ", "spin": 2, "S²": 2.03, "highest_filled_level_eV": -4.23, "dipole_D": 0.33, "next_configuration_eV": 0.2, "starts_tried": 18}, {"distance_Å": 2.2, "screening": -3.89e-05, "electrons": "33 σ, 32 π, 11 δ", "spin": 2, "S²": 2.03, "highest_filled_level_eV": -4.25, "dipole_D": 0.47, "spin_in_other_methods": {"MP2": 0}, "next_configuration_eV": 0.2, "starts_tried": 18}, {"distance_Å": 2.4, "screening": -8.12e-05, "electrons": "33 σ, 32 π, 11 δ", "spin": 2, "S²": 2.03, "highest_filled_level_eV": -4.01, "dipole_D": 0.65, "spin_in_other_methods": {"LDA": 0}, "next_configuration_eV": 0.17, "starts_tried": 18}]}, "convergence_with_the_basis": [{"distance_Å": 0.45, "r²SCAN_eV": {"double_zeta": 2895.6, "triple_zeta": 2851.3, "quadruple_zeta": 2842.8}, "triple_over_quadruple_in_%": 0.3}, {"distance_Å": 0.8, "r²SCAN_eV": {"double_zeta": 373.8, "triple_zeta": 366.7, "quadruple_zeta": 365.5}, "triple_over_quadruple_in_%": 0.3}, {"distance_Å": 1.4, "r²SCAN_eV": {"double_zeta": 24.58, "triple_zeta": 24.28, "quadruple_zeta": 24.23}, "triple_over_quadruple_in_%": 0.2}, {"distance_Å": 1.8, "r²SCAN_eV": {"double_zeta": 3.565, "triple_zeta": 3.506, "quadruple_zeta": 3.495}, "triple_over_quadruple_in_%": 0.3}], "against_VASP": {"about": "How close VASP's PAW files can come. These are other runs than those above: r²SCAN without spin and with Fermi smearing of 0.3 eV, for the pair and its atoms, so that both codes treat spin and occupations alike. The values are free energies. VASP had its PBE-made files, a cubic box of 11 Å and the stated cutoff. Its error is against PySCF with all electrons, and includes those of its frozen cores, its overlapping spheres, its cutoff and its box, and that of PySCF's basis. The box's reached 3.5% in tests with Cs, at 3 eV. VASP's error is given as a percentage only where the all-electron repulsion is over 3 eV. A null is a run that didn't converge or finish, as VASP's may not where its spheres overlap far.", "values": [{"distance_Å": 1.0, "all_electrons_eV": 146.7, "VASP_eV": {"Ni and Cd at 400 eV": 100.6, "Ni_pv and Cd at 400 eV": 157.3, "Ni_sv_GW and Cd_sv_GW at 900 eV": 167.0}, "error_in_%": {"Ni and Cd at 400 eV": -31.4, "Ni_pv and Cd at 400 eV": 7.2, "Ni_sv_GW and Cd_sv_GW at 900 eV": 13.8}}, {"distance_Å": 1.1, "all_electrons_eV": 93.92, "VASP_eV": {"Ni and Cd at 400 eV": 66.16, "Ni_pv and Cd at 400 eV": 97.03, "Ni_sv_GW and Cd_sv_GW at 900 eV": 99.17}, "error_in_%": {"Ni and Cd at 400 eV": -29.6, "Ni_pv and Cd at 400 eV": 3.3, "Ni_sv_GW and Cd_sv_GW at 900 eV": 5.6}}, {"distance_Å": 1.2, "all_electrons_eV": 59.87, "VASP_eV": {"Ni and Cd at 400 eV": 44.43, "Ni_pv and Cd at 400 eV": 60.9, "Ni_sv_GW and Cd_sv_GW at 900 eV": 60.88}, "error_in_%": {"Ni and Cd at 400 eV": -25.8, "Ni_pv and Cd at 400 eV": 1.7, "Ni_sv_GW and Cd_sv_GW at 900 eV": 1.7}}, {"distance_Å": 1.3, "all_electrons_eV": 37.94, "VASP_eV": {"Ni and Cd at 400 eV": 30.16, "Ni_pv and Cd at 400 eV": 38.79, "Ni_sv_GW and Cd_sv_GW at 900 eV": 38.08}, "error_in_%": {"Ni and Cd at 400 eV": -20.5, "Ni_pv and Cd at 400 eV": 2.3, "Ni_sv_GW and Cd_sv_GW at 900 eV": 0.4}}, {"distance_Å": 1.4, "all_electrons_eV": 23.88, "VASP_eV": {"Ni and Cd at 400 eV": 20.39, "Ni_pv and Cd at 400 eV": 24.84, "Ni_sv_GW and Cd_sv_GW at 900 eV": 23.95}, "error_in_%": {"Ni and Cd at 400 eV": -14.6, "Ni_pv and Cd at 400 eV": 4.0, "Ni_sv_GW and Cd_sv_GW at 900 eV": 0.3}}, {"distance_Å": 1.5, "all_electrons_eV": 14.86, "VASP_eV": {"Ni and Cd at 400 eV": 13.55, "Ni_pv and Cd at 400 eV": 15.78, "Ni_sv_GW and Cd_sv_GW at 900 eV": 14.95}, "error_in_%": {"Ni and Cd at 400 eV": -8.8, "Ni_pv and Cd at 400 eV": 6.2, "Ni_sv_GW and Cd_sv_GW at 900 eV": 0.6}}, {"distance_Å": 1.6, "all_electrons_eV": 9.038, "VASP_eV": {"Ni and Cd at 400 eV": 8.737, "Ni_pv and Cd at 400 eV": 9.777, "Ni_sv_GW and Cd_sv_GW at 900 eV": 9.12}, "error_in_%": {"Ni and Cd at 400 eV": -3.3, "Ni_pv and Cd at 400 eV": 8.2, "Ni_sv_GW and Cd_sv_GW at 900 eV": 0.9}}, {"distance_Å": 1.8, "all_electrons_eV": 2.833, "VASP_eV": {"Ni and Cd at 400 eV": 3.025, "Ni_pv and Cd at 400 eV": 3.171, "Ni_sv_GW and Cd_sv_GW at 900 eV": 2.868}}, {"distance_Å": 2.0, "all_electrons_eV": 0.298, "VASP_eV": {"Ni and Cd at 400 eV": 0.422, "Ni_pv and Cd at 400 eV": 0.425, "Ni_sv_GW and Cd_sv_GW at 900 eV": 0.316}}, {"distance_Å": 2.2, "all_electrons_eV": -0.646, "VASP_eV": {"Ni and Cd at 400 eV": -0.589, "Ni_pv and Cd at 400 eV": -0.595, "Ni_sv_GW and Cd_sv_GW at 900 eV": -0.632}}]}, "notes_on_the_results": {"doubts": ["The free Ni atom was run several times, for different pairs, and ended in determinants within 0.001 eV of each other, which differ in how its open shell is filled. Their highest filled levels run from -5.02 to -4.99 eV, so that level is unsure by 0.6%.", "At 1.4, 1.5, 1.6 Å a coupled-cluster amplitude is over 0.25, so one determinant describes the pair poorly, and MP2 and CCSD(T) are less sure there.", "At 1.6 Å MP2 is over 1.5 eV and over 10% from CCSD(T), so its second order isn't enough there."]}, "run_times": ["a free atom's levels in PySCF, in r²SCAN and then Hartree–Fock, to choose its frozen core, 2 runs (1 atoms): 3 to 14 s each on 16 vCPUs (AMD EPYC).", "all-electron runs of a free atom in PySCF: a search of its configurations in r²SCAN, and then LDA, PBE0, ωB97M-V, Hartree–Fock, MP2 and CCSD(T), 2 runs (1 atoms): 19 to 80 s each on 16 vCPUs (AMD EPYC, Intel Xeon).", "all-electron runs of the pair at each distance in PySCF: a search of its configurations in r²SCAN, and then LDA, PBE0, ωB97M-V, Hartree–Fock, MP2 and CCSD(T) (2 atoms): 4,683 s on 32 vCPUs (Intel Xeon).", "a search of the pair's configurations, in all-electron Hartree–Fock in PySCF (2 atoms): 2,419 s on 16 vCPUs (AMD EPYC).", "all-electron runs of a free atom in PySCF, from each high-spin filling of its s and d orbitals: r²SCAN, LDA, PBE0, ωB97M-V, Hartree–Fock, MP2 and CCSD(T) (1 atoms): 100 s on 16 vCPUs (AMD EPYC).", "all-electron r²SCAN single points without spin in PySCF, of the pair and its atoms (2 atoms): 341 s on 16 vCPUs (Intel Xeon)."]}